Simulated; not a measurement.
{"material": "amorphous Hf₅₉Al₄₁ oxynitride with 46% N", "nominal_atomic_percent": {"Al": 16.67, "Hf": 23.99, "N": 27.3, "O": 32.04}, "how_its_cells_were_made": "The learned potential PET-MAD-S 1.6 cooled 6 melts of about 98 atoms (starting temperature 4300 to 4500 K) at 95 to 99 K/ps, with its pressure corrected to DFT's, to 45% of their starting temperature, and then to 300 K in a few ps. VASP, in r²SCAN+rVV10 without spin, then relaxed each glass's atoms and volume at 0 K. Springs kept the hot anions from pairing. So fast a quench leaves more disorder than a real glass has, and the composition may really crystallise or unmix.", "cell": "Number 6 of 6. One cell's values scatter about the glass's.", "atoms_in_the_cell": {"Al": 17, "Hf": 23, "N": 27, "O": 31}, "structure": {"method": "A learned potential's quench, last relaxed in r²SCAN+rVV10 by our DFT code.", "cubic_cell_side_angstrom": 10.663, "positions_angstrom": {"Al": [[0.35, 0.15, 5.33], [9.58, 1.76, 6.69], [2.84, 8.41, 9.52], [6.54, 7.71, 5.67], [5.33, 3.29, 9.25], [0.17, 10.58, 9.83], [0.17, 2.81, 0.48], [8.34, 7.19, 10.08], [4.95, 1.29, 5.2], [0.22, 5.53, 2.46], [6.68, 1.46, 7.59], [4.58, 9.47, 3.4], [3.44, 3.0, 1.98], [5.78, 4.83, 1.15], [8.68, 4.36, 0.28], [8.53, 1.12, 0.98], [3.74, 6.52, 3.24]], "Hf": [[0.4, 5.31, 6.84], [1.51, 2.66, 7.97], [0.14, 5.96, 9.92], [9.08, 2.75, 3.71], [1.98, 4.53, 4.33], [9.67, 8.72, 1.69], [4.04, 3.96, 6.66], [5.74, 1.32, 1.82], [1.36, 8.02, 3.83], [7.43, 10.62, 4.31], [5.84, 4.48, 3.93], [7.99, 9.66, 7.81], [6.6, 7.73, 2.55], [7.87, 4.47, 6.68], [4.4, 9.87, 7.64], [5.65, 6.49, 8.54], [3.22, 1.41, 10.25], [6.12, 9.29, 10.55], [3.04, 4.97, 9.64], [1.56, 0.85, 2.6], [0.7, 8.7, 7.51], [9.2, 7.56, 4.86], [3.36, 7.1, 6.15]], "N": [[5.24, 4.99, 10.04], [7.59, 8.07, 0.82], [3.48, 2.97, 8.56], [0.19, 8.97, 5.45], [1.09, 4.49, 8.78], [2.71, 8.51, 7.59], [6.19, 10.49, 8.43], [7.77, 1.48, 2.67], [7.97, 8.9, 5.97], [1.06, 1.6, 9.94], [4.06, 5.41, 4.85], [8.69, 5.5, 9.5], [9.42, 1.14, 4.94], [2.0, 6.05, 2.83], [3.34, 1.13, 1.59], [5.25, 9.16, 1.7], [10.5, 4.65, 0.88], [10.16, 7.15, 3.01], [5.28, 0.5, 3.65], [3.41, 8.19, 4.08], [7.64, 3.8, 4.8], [1.44, 6.51, 5.56], [1.99, 3.74, 6.27], [6.27, 3.27, 7.69], [5.32, 6.11, 2.42], [5.21, 3.37, 2.26], [3.9, 5.75, 7.74]], "O": [[4.88, 3.02, 5.08], [9.75, 3.49, 6.97], [5.19, 2.05, 10.46], [9.28, 5.95, 6.09], [7.49, 4.66, 1.48], [7.03, 0.37, 0.43], [6.02, 8.84, 4.29], [2.31, 2.89, 3.27], [10.62, 1.99, 2.1], [3.65, 10.27, 9.54], [0.85, 9.53, 2.39], [9.7, 10.52, 0.54], [7.32, 8.03, 8.89], [6.57, 0.95, 5.89], [7.32, 6.72, 4.31], [10.62, 4.31, 3.81], [0.1, 6.94, 8.06], [1.3, 9.27, 9.65], [9.02, 2.59, 0.08], [3.94, 0.69, 6.49], [2.76, 3.65, 0.5], [6.66, 6.11, 6.78], [10.0, 7.68, 10.66], [2.2, 6.75, 10.11], [8.4, 1.13, 7.77], [1.8, 0.43, 4.44], [0.54, 1.02, 6.95], [5.17, 8.13, 6.72], [9.88, 9.8, 8.47], [4.68, 8.0, 9.53], [8.4, 9.15, 3.22]]}}, "density": {"method": "The volume that VASP's r²SCAN+rVV10 gave after the learned potential's quench.", "known_error": "It was 4% from the measured density (root mean square) in 45 oxide glasses and dense films.", "g_per_cm3": 7.45}, "thermal_conductivity": {"method": "Calculated by the harmonic theory of Allen and Feldman, in r²SCAN+rVV10 without spin, by our plane-wave PAW DFT code. That relaxed the cell's atoms again at its volume, to 0.003 eV/Å, and found its force constants by perturbation theory, at 500 eV and Γ. They were interpolated to 4×4×4 wavevectors, with the long-ranged forces of the Born charges. A mode's diffusivity sums its couplings to the others by the heat flux, and we gave that sum's delta function a Gaussian's standard deviation of 1.3 meV, which is four spacings of the lower half of the modes. The modes have Bose–Einstein statistics, and the structure is frozen at every temperature. Anharmonicity, the long free paths of sound waves, any electrons' heat and a film's interfaces are left out.", "known_error": "It usually reads low, and it failed its check on films. For about 55 bulk oxide glasses at room temperature, it gave a median 0.8 of the measured value, and 0.65 to 1.1 for eight in ten. About a quarter of those were measured as diffusivities, which we multiplied by our own heat capacities. For 19 oxide and nitride films the median was 0.8 too, but that range was 0.5 to 1.6, and it predicted the changes between one laboratory's films no better than assuming none. In–Zn and In–Ga–Zn oxides read 0.45 to 0.75, and no oxide of Hf or Zr could be checked. Other temperatures are nearly unchecked, and the cold values can be much lower still, as Si₃N₄'s was at 100 K.", "at_300_k_w_per_m_k": 0.707, "along_x_y_and_z_at_300_k_w_per_m_k": [0.751, 0.683, 0.688], "by_temperature_w_per_m_k": {"100 K": 0.305, "150 K": 0.439, "200 K": 0.552, "250 K": 0.64, "300 K": 0.707, "400 K": 0.796, "500 K": 0.847, "600 K": 0.879}}, "dielectric_response": {"method": "Perturbation theory in r²SCAN+rVV10 by our DFT code, on a shifted 2×2×2 mesh, with the ions' part from the harmonic modes at Γ. One soft mode can dominate that part in a cell.", "known_error": "These weren't themselves checked against measurements. In 356 oxide cells both constants were a median 2% above those of a method in VASP, whose static constant erred by about 25% against measured oxides. That one was 1.6 to 1.8 times too high for five of nine films with much La or Zr, and only 0.4 to 0.6 of the four highest measured constants, those of Nb₂O₅, SrTa₂O₆, LaLuO₃ and a bismuth borate.", "electronic_dielectric_constant": 4.86, "static_dielectric_constant": 17.2, "mean_born_charges_e": {"Al": 2.77, "Hf": 4.66, "N": -2.91, "O": -2.43}}, "run_times": ["r²SCAN+rVV10 relaxation, perturbation theory with a field and Allen–Feldman sums in our DFT code (98 atoms): 605 s on 16 vCPUs (AMD EPYC)."]}